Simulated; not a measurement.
{"formula": "Ge2Sb2S5", "space_group": "P-3m1", "property": "band gap", "method": {"name": "HSE06, without phonons or spin–orbit coupling, but for the values that name the coupling", "program": "dft", "known_error": "In our tests HSE06 closed several narrow gaps, of up to 0.3 eV, and an optical one of 0.75 eV. A zero can also be false where the real crystal has a lower symmetry."}, "notes": ["The calculation keeps the crystal's symmetry, so it could miss a gap that needs orbitals or charges to order, or atoms to pair.", "The change that spin–orbit coupling makes to the gap is from HSE06 made self-consistent with it.", "A gap that the coupling opens usually lies between inverted bands."], "caution": "The crystal's structure or ground state is in some doubt; see the notes after the results.", "values": {"band_gap_eV": 0.0, "band_gap_with_spin_orbit_eV": 0.06}, "structure": {"cell": {"a": 3.788, "c": 16.532}, "sites": [["Ge", "2c", 0, 0, 0.3415], ["Sb", "2d", "1/3", "2/3", 0.1121], ["S", "1a", 0, 0, 0], ["S", "2d", "1/3", "2/3", 0.4127], ["S", "2d", "1/3", "2/3", 0.7969]], "relaxed_in": "r²SCAN+rVV10", "starting_structure": "a calculated one from the Alexandria database"}, "ground_state": {"method": "r²SCAN+rVV10", "program": "dft", "energy_above_hull_meV_per_atom": 141, "band_gap_eV": 0.0, "band_gap_with_spin_orbit_eV": 0.0, "magnetic_order": "none"}, "notes_on_the_results": {"notes": ["The bands touch, cross or nearly do, so any gap is under 0.05 eV.", "The band edges aren't followed once the gap has closed, so how far the bands overlap or have crossed is unknown.", "The remaining notes are on the crystal's structure and ground state.", "The ground state's bands, in r²SCAN+rVV10, touch or overlap only slightly, and that functional can close a real gap."]}, "run_times": {"this_property": ["HSE06 single point with band energies (9 atoms, 98 k-points, bands at 6 k-points): 2.1 min on 16 vCPUs (AMD EPYC).", "HSE06+SOC single point with band energies, 6 runs (9 atoms, 98 k-points): from 2.3 min (bands at 4 k-points) to 5.6 min (bands at 21 k-points) on 16 vCPUs (AMD EPYC), summing to 21 min.", "Together these used 6.0 vCPU-hours."]}}